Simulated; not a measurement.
{"formula": "Fe4O(PO4)2", "space_group": "P2_1/c", "property": "electronic permittivity and Born charges", "method": {"name": "HSE06 perturbation theory, with the ions held, on the structure from r²SCAN+U (U = 2.5 eV on Fe), in its magnetic order", "program": "dft", "known_error": "In our tests of HSE06 on 15 magnetic insulators, beside four in which it gave no value or didn't finish, the electronic permittivity was typically 6% from the measured one, and no crystal's mean error was much over 10%, except in two compounds of Eu, whose values were 20 and 51% too high."}, "notes": ["The indices and the reflectance, at normal incidence, hold well below the gap and above the vibrations, and the polarisability is by Clausius and Mossotti's relation. A single permittivity is a mean over directions, and the single index and the reflectance follow from the mean electronic permittivity. The principal indices are listed lowest first, and the birefringence is their spread.", "Tensors have x along a and y in the plane of a and b, and a Born tensor is that of the atom at its site's listed position, with a row for each direction of the field. An element's sites are numbered in the structure's order.", "The structure's stability wasn't tested in HSE06.", "The remaining notes are on the crystal's structure and ground state.", "In our tests on oxides, the gap in r²SCAN with a U missed measured ones by 0.5 eV on average, and was about as often too wide as too narrow.", "r²SCAN+U can choose the wrong magnetic order, or give one to a crystal that really has none."], "caution": "The crystal's structure or ground state is in some doubt; see the notes after the results.", "structure": {"cell": {"a": 6.608, "b": 11.323, "c": 9.326, "beta": 104.19}, "sites": [["Fe", "4e", 0.0271, 0.1329, 0.3189], ["Fe", "4e", 0.2698, 0.119, 0.7505], ["Fe", "4e", 0.3218, 0.6037, 0.4665], ["Fe", "4e", 0.4511, 0.5935, 0.1195], ["P", "4e", 0.2033, 0.1721, 0.075], ["P", "4e", 0.2601, 0.6285, 0.8149], ["O", "4e", 0.0059, 0.1071, 0.0845], ["O", "4e", 0.0397, 0.6689, 0.742], ["O", "4e", 0.1684, 0.2013, 0.5146], ["O", "4e", 0.2564, 0.5581, 0.2383], ["O", "4e", 0.2702, 0.5064, 0.8959], ["O", "4e", 0.3236, 0.1949, 0.2398], ["O", "4e", 0.3355, 0.0969, 0.9928], ["O", "4e", 0.3655, 0.712, 0.9433], ["O", "4e", 0.3899, 0.6179, 0.6986]], "relaxed_in": "r²SCAN+U (U = 2.5 eV on Fe)", "starting_structure": "a measured one from the Crystallography Open Database"}, "values": {"electronic_permittivity": 3.28, "refractive_index": 1.81, "principal_refractive_indices": [1.807, 1.811, 1.816], "birefringence": 0.009, "reflectance_below_the_gap": 0.083, "electronic_polarisability_Å3_per_formula_unit": 17.4, "electronic_permittivity_tensor": [[3.3, 0, 0.01], [0, 3.28, 0], [0.01, 0, 3.27]], "born_charges_e": [{"site": "Fe1", "mean": 2.38, "tensor": [[2.54, 0.09, 0.25], [0.28, 2.25, 0.17], [0.24, 0.12, 2.34]]}, {"site": "Fe2", "mean": 2.39, "tensor": [[2.27, -0.02, 0.06], [0.05, 2.89, -0.13], [0.04, -0.3, 2.01]]}, {"site": "Fe3", "mean": 2.45, "tensor": [[2.28, 0.12, 0.04], [0.03, 2.4, -0.01], [0.08, 0.01, 2.68]]}, {"site": "Fe4", "mean": 2.26, "tensor": [[2.45, 0.15, -0.04], [0.03, 1.86, -0.04], [0.01, -0.08, 2.47]]}, {"site": "P1", "mean": 3.74, "tensor": [[3.82, 0.02, -0.22], [-0.09, 3.74, 0.13], [-0.43, -0.03, 3.65]]}, {"site": "P2", "mean": 3.58, "tensor": [[3.63, -0.42, -0.01], [-0.27, 3.37, -0.17], [-0.07, 0.12, 3.75]]}, {"site": "O1", "mean": -1.73, "tensor": [[-2.5, -0.48, 0.25], [-0.5, -1.24, 0.09], [0.16, 0.1, -1.45]]}, {"site": "O2", "mean": -1.8, "tensor": [[-2.48, 0.38, -0.51], [0.32, -1.59, 0.26], [-0.47, 0.24, -1.34]]}, {"site": "O3", "mean": -1.85, "tensor": [[-1.14, -0.13, -0.21], [-0.13, -2.27, -0.48], [-0.17, -0.54, -2.13]]}, {"site": "O4", "mean": -2.07, "tensor": [[-2.26, 0.21, 0.1], [0.37, -2.12, 0.03], [0.17, 0.09, -1.83]]}, {"site": "O5", "mean": -1.85, "tensor": [[-1.57, 0.01, -0.14], [-0.02, -2.31, 0.25], [-0.13, 0.17, -1.67]]}, {"site": "O6", "mean": -1.89, "tensor": [[-1.62, 0.11, -0.37], [0.16, -1.78, 0.09], [-0.23, 0.02, -2.28]]}, {"site": "O7", "mean": -1.91, "tensor": [[-2.06, 0.47, 0.42], [0.52, -1.81, -0.41], [0.46, -0.3, -1.85]]}, {"site": "O8", "mean": -1.83, "tensor": [[-1.16, 0, -0.18], [-0.05, -2.21, -0.28], [-0.22, -0.34, -2.11]]}, {"site": "O9", "mean": -1.87, "tensor": [[-2.2, 0.15, 0.56], [0.14, -1.18, 0.11], [0.54, -0.11, -2.23]]}]}, "ground_state": {"method": "r²SCAN+U", "program": "dft", "energy_above_hull_meV_per_atom": 5, "magnetic_order": "ferrimagnetic"}, "notes_on_the_results": {"notes": ["The remaining notes are on the crystal's structure and ground state.", "The lowest calculated mixture of competing phases rests on the fitted energy of Fe, with which that metal's compounds are usually off by 0.1 eV for each of its atoms, and seldom by over 0.3. Alloys and other metal-rich compounds of Fe are left out in r²SCAN+U, and one of them might lower the mixture."]}, "run_times": {"this_property": ["HSE06 single point (60 atoms, 6 k-points, spin-polarised): 70 min on 16 vCPUs (Intel Xeon).", "HSE06 DFPT permittivity and Born charges with their ground state (60 atoms, 6 k-points, further k-points of its own for the field's response, spin-polarised): 35 min on 32 vCPUs (Intel Xeon).", "Together these used 37 vCPU-hours."]}}